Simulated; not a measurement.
{"formula": "C10H8Dy2N4O14S", "space_group": "C2/c", "property": "effective masses", "method": {"name": "r²SCAN+rVV10 without spin–orbit coupling or phonons, as the bare bands' conductivity masses, averaged over each edge's carriers at 300 K", "program": "Our DFT code and BoltzTraP2 26.3.1"}, "notes": ["The layers lie in the bc plane.", "A carrier's mass is the harmonic mean over directions.", "The distance to the next band is the least at one k-point, among the states within 0.1 eV of the edge.", "A density-of-states mass gives the effective density of states at 300 K, and can lie under the conductivity mass where a band isn't parabolic.", "Real 4f levels, which are left out, can lie within the gap, and then take the place of a band edge.", "Coordinates of k are in the reciprocal axes of the conventional cell.", "The remaining notes are on the crystal's structure and ground state.", "Dy is calculated as trivalent, with its 4f electrons held in the core, so their moment and levels are left out. Its PAW file is pslibrary's, regenerated with an added f projector that was set by agreement with VASP.", "The gap in r²SCAN+rVV10 is usually too narrow, but the 4f levels that are left out, above all Pr's and Tb's, can really lie inside a wide gap, and make the real one narrower still."], "caution": "Some of these results are doubtful; see the notes after them.", "structure": {"cell": {"a": 20.935, "b": 6.584, "c": 12.869, "beta": 108.91}, "sites": [["Dy", "8f", 0.1474, 0.0662, 0.2858], ["C", "8f", 0.0823, 0.4764, 0.0876], ["C", "8f", 0.1261, 0.3894, 0.9596], ["C", "8f", 0.1322, 0.2323, 0.0337], ["C", "8f", 0.1543, 0.4241, 0.8696], ["C", "8f", 0.1646, 0.0318, 0.0446], ["O", "8f", 0.0413, 0.1101, 0.6999], ["O", "8f", 0.0493, 0.1426, 0.333], ["O", "8f", 0.1599, 0.3958, 0.3424], ["O", "8f", 0.173, 0.2744, 0.8255], ["O", "8f", 0.169, 0.0627, 0.633], ["O", "8f", 0.186, 0.041, 0.4728], ["O", "8f", 0.2385, 0.4012, 0.6809], ["N", "8f", 0.0939, 0.4591, 0.4961], ["N", "8f", 0.1054, 0.2897, 0.1134], ["H", "8f", 0.058, 0.4297, 0.6327], ["H", "8f", 0.0795, 0.3244, 0.4563], ["H", "8f", 0.2203, 0.4089, 0.7416], ["H", "8f", 0.2154, 0.2785, 0.6426], ["S", "4e", 0, 0.013, 0.25]], "relaxed_in": "r²SCAN+rVV10", "starting_structure": "a measured one from the Crystallography Open Database"}, "values": {"electron_mass_mₑ": 6.8, "electron_masses_by_direction_mₑ": {"along b": 4.1, "at 9° from c": 6.3, "at 9° from the normal to the bc plane": 24}, "electron_mass_within_layers_mₑ": 5.0, "electron_density_of_states_mass_mₑ": 5.8, "effective_density_of_conduction_states_at_300_K_per_cm3": 3.5e+20, "conduction_bottom_at": "zone-boundary point k = (1, 0, 0)", "distance_to_the_next_conduction_band_eV": 0.0, "hole_mass_mₑ": 3.9, "hole_masses_by_direction_mₑ": {"along c": 2.1, "along b": 3.9, "normal to the bc plane": 26}, "hole_mass_within_layers_mₑ": 2.7, "hole_density_of_states_mass_mₑ": 3.8, "effective_density_of_valence_states_at_300_K_per_cm3": 1.9e+20, "valence_top_at": "zone-boundary point k = (1, 0, 0)", "distance_to_the_next_valence_band_eV": 0.0}, "ground_state": {"method": "r²SCAN+rVV10", "program": "our DFT code", "energy_above_hull_meV_per_atom": 103, "magnetic_order_without_4f_moments": "none"}, "notes_on_the_results": {"on_the_method": {"known_error": "We have no test on bands as narrow as its electrons' and holes', whose masses depend strongly on the functional, and whose real carriers often hop as small polarons."}}, "run_times": {"this_property": ["Our DFT code, r²SCAN+rVV10 single point with band energies, 5 runs (78 atoms, 16 k-points): from 27 s (bands at 28 k-points) to 2.1 min (bands at 320 k-points) on 16 vCPUs (AMD EPYC), summing to 6.9 min.", "BoltzTraP2, band interpolation and Boltzmann transport (78 atoms, 12 bands, 259 irreducible k-points): 4 s on 4 vCPUs (AMD EPYC).", "Together these used 1.8 vCPU-hours."]}}